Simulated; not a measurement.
{"formula": "KCuPaSe3", "space_group": "Cmcm", "property": "Bader charges", "method": {"name": "r²SCAN+rVV10, with Bader's analysis of the density", "program": "our DFT code", "known_error": "In our tests on over 100 crystals, our DFT code's and VASP's mean charges of an element differed by 0.01 e in the median, and by about 0.3 e at most, in perchlorates, where our DFT code's match a calculation with all the electrons."}, "notes": ["A Bader charge is not an oxidation state: in a salt it's usually smaller, and in an alloy it also counts how the atoms share the space.", "Our own script averages the atoms' charges, and gives any maximum of the density on a bond between two like atoms of a non-metal or metalloid to those atoms.", "The values leave out spin–orbit coupling.", "The remaining notes are on the crystal's structure and ground state.", "Few compounds of Pa have been made, so a missing competing phase is likelier than usual.", "A partly filled 5f shell has several states in r²SCAN, and a calculation can end in one that is up to 0.1 eV per atom above the lowest, with another gap and another ranking of the magnetic orders.", "r²SCAN puts the filled 5f levels of protactinium too high and the empty ones too low, so the real gap may be much wider than r²SCAN's.", "With spin–orbit coupling a gap in r²SCAN+rVV10 is usually too narrow, so it needn't be nearer the real one than the gap without.", "r²SCAN+rVV10 can choose the wrong magnetic order, or give one to a crystal that really has none."], "caution": "The crystal's structure or ground state is in some doubt; see the notes after the results.", "values": {"mean_charges_e": {"K": 0.82, "Cu": 0.31, "Pa": 2.07, "Se": -1.07}, "mean_basin_volumes_Å3": {"K": 21.1, "Cu": 14.7, "Pa": 20.9, "Se": 33.9}}, "structure": {"cell": {"a": 4.141, "b": 14.229, "c": 10.754}, "sites": [["K", "4c", 0, 0.2543, 0.25], ["Cu", "4c", 0, 0.5325, 0.25], ["Pa", "4a", 0, 0, 0], ["Se", "4c", 0, 0.9328, 0.25], ["Se", "8f", 0, 0.3693, 0.5648]], "relaxed_in": "r²SCAN+rVV10", "starting_structure": "a calculated one from the Open Quantum Materials Database"}, "ground_state": {"method": "r²SCAN+rVV10", "program": "our DFT code", "energy_above_hull_meV_per_atom": 0, "magnetic_order": "antiferromagnetic"}, "notes_on_the_results": {"notes": ["The remaining notes are on the crystal's structure and ground state.", "The ground state's moments on protactinium are the spins alone, without the orbital moments that spin–orbit coupling brings. The real moments on protactinium, and their order, may be quite different, or they may vanish.", "The ground state's band edges weren't searched for again with spin–orbit coupling, so its gap with that may be too wide."]}, "run_times": {"this_property": ["Our DFT code, r²SCAN+rVV10 single point with Bader charges (24 atoms, 72 k-points, spin-polarised): 4.5 min on 16 vCPUs (Intel Xeon)."]}}